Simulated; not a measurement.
{"formula": "BaY3(BO3)4", "space_group": "R32", "property": "a calculation that gave no result", "of": {"calculation": "the phonons' Boltzmann equation", "settings": {"functional": "r2SCAN", "temperature": 300, "grain": 100}}, "method": {"name": "the phonons' Boltzmann equation, for the crystal as relaxed in r²SCAN", "program": "dft"}, "notes": ["The remaining notes are on the crystal's structure and ground state.", "Without a U, r²SCAN can turn an insulating oxide or halide with moments into a metal.", "r²SCAN can give a metal moments that are too large, or that the real one lacks, and can choose the wrong order."], "caution": "The crystal's structure or ground state is in some doubt; see the notes after the results.", "structure": {"cell": {"a": 10.252, "c": 8.785}, "sites": [["Ba", "3a", 0, 0, 0], ["Y", "9d", 0.545, 0, 0], ["B", "3b", 0, 0, 0.5], ["B", "9e", 0.4542, 0, 0.5], ["O", "9e", 0.5891, 0, 0.5], ["O", "9e", 0.8654, 0, 0.5], ["O", "18f", 0.0105, 0.2119, 0.1886]], "relaxed_in": "r²SCAN", "starting_structure": "a calculated one from the Alexandria database"}, "ground_state": {"method": "r²SCAN", "program": "dft", "energy_above_hull_meV_per_atom": 77, "magnetic_order": "ferromagnetic", "kind_of_order_is_decided_in_this_method": false}, "notes_on_the_results": {"notes": ["The conductivity isn't settled, since in 1 of the first 2 pairs of displaced supercells the electrons settled with other magnetic moments than the crystal's at rest. The supercells have other k-points and another smearing than the ground state, which can change a metal's moments too.", "The remaining notes are on the crystal's structure and ground state.", "The magnetic order is undecided, since a rougher run with opposed spins, which are slight within the atomic spheres, ended near or below parallel spins and wasn't followed up.", "The ground state's Fermi level lies about 0.3 eV below a gap of about 5.3 eV, with 1 hole between them for every 20 atoms. A functional without exact exchange, or a high symmetry, can spread out a carrier that the real crystal traps."]}, "run_times": {"this_calculation": ["Drawing of randomly displaced supercells: 2 s on 4 vCPUs (AMD EPYC).", "r²SCAN single point, 4 runs (spin-polarised): from 39 s (60 atoms, 3×3×3 k-mesh) to 72 s (100 atoms, 16 k-points) on 16 vCPUs (AMD EPYC), summing to 3.7 min.", "Together these used 60 vCPU-minutes."]}}